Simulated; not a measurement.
{"what": "The least recoil energy that knocks H off a surface, as in sputtering and in the ion step of plasma atomic layer etching", "surface": "AlN(10-10), with one NH₂ on each top Al and one H on each top N", "kick": "It's given to the H atom, along the outward normal.", "series": "Other records change the material, its ending, the modifier, its coverage, the kicked atoms or the angle.", "method": "Born–Oppenheimer molecular dynamics in plane-wave PAW DFT, with r²SCAN in VASP, a cutoff of 400 eV and no dipole correction. It has Γ alone, Gaussian smearing of 0.08 eV, whose free energy it follows, and the PAW files Al, H and N.", "search": "The kicked atoms are given one common velocity, and the rest start still, at 0 K. Velocity Verlet moves them on VASP's forces, with no thermostat and a time step that keeps each move under about 0.1 Å. As bonds stretch, the electrons are solved again from spin-polarised starts, and a lower state is taken. A trial near the threshold then goes back to about where that state became the lower. The energy that it still gains is added to the outward motion of the kicked atoms and their ligands. A trial ends once the leading atom has turned back, or has come clear, with whatever it carries, by 2.5 Å more than the covalent radii's sum and at least 4 Å, or by 0.8 Å less once it's over the whole slab and pulled by under 0.2 eV/Å. One that does neither in 1.6 ps or 700 steps, or that nears the slab's next image, counts as not leaving. One that is clear counts as leaving if it has energy to spare. That is its kinetic energy along the normal, less the binding that remains and the numerical drift of the total energy, of which a hot molecule, or one with atoms that weren't kicked, is charged only its rise's share. The binding comes from the slab and the fragment calculated apart, each neutral and as it stands. Kicks are tried until one that takes it off and one that doesn't lie within 6%. That assumes that a stronger kick never does less, which can fail where the atom runs into others or can take them with it. Where that seemed likely, a weaker kick was tried too.", "limits": "This is one site and one direction, and counts only the first flight. What leaves is taken to be neutral, and the electrons stay in their lowest state that was found. Their total spin is free to change, which a real flight may be too quick for, and would then cost more. There are no vibrations, which would spread the threshold, and no spin–orbit coupling, which would lower it for a heavy open-shell atom. It isn't the ion energy at which sputtering begins, since an ion passes on only part of its energy, and that has to be turned outwards.", "check_against_measurements": "Three thresholds in r²SCAN were checked against electron-beam damage. A threshold's largest part is the energy to free an atom, which was checked by 24 elements' cohesive energies, without zero-point or spin–orbit terms. In r²SCAN those are a mean of 0.36 eV (6%) off, and the differences between elements 0.51 eV (25%), of which 94% have the right sign. The three thresholds meet the marks that were set beforehand, and those differences miss theirs, of 20%. Neither check has a surface of this sort, so it's unchecked.", "slab": "Al₄₈H₃₆N₆₀, over 93 Å². The slab was cut from the bulk crystal, with 4 bilayers and the same ending on its back. That and the lowest 2 bilayers are held. The best arrangements from annealing with the learned potential PET-MAD-S were at most 0.01 eV lower in DFT. Its lattice is r²SCAN+rVV10's, from our DFT code. Its free atoms were relaxed in r²SCAN in VASP, to a largest force of 0.03 eV/Å.", "threshold_in_r²SCAN": {"eV": 5.37, "between_eV": [5.23, 5.518], "found": "as the middle of those two kicks, to within 2.7%", "the_H_leaves_just_above_it_as": "H", "ratio_to_the_frozen_removal_energy": 1.08}, "the_kicked_atoms": {"about": "In r²SCAN, before the kick. Bonds are judged by distance, up to 1.25 times the covalent radii's sum, but none is counted between a compound's cations, and only one for an H on a non-metal. Bader's charges scatter by about 0.1 e between like atoms.", "kicked_mass_Da": 1.0, "depth_of_the_H_under_the_highest_atom_Å": 0.0, "bonds_to_the_rest_Å": {"H–N": [1.01]}, "Bader_charges_e": {"the_kicked_H": 0.4, "mean_of_the_atoms_that_hold_it": {"N": -1.62}}, "the_slab's_gap_on_these_k_points_eV": 4.26}, "frozen_removal_energy": {"about": "The energy to take the kicked atoms far away with every atom frozen, theirs and the slab's, as single points on the r²SCAN structure. The slab and the free atoms are each neutral, and each the lowest that a few starting spins led to. The other methods start from r²SCAN's electronic states, and only rVV10 has long-range dispersion. Nothing relaxes, so it's more than a desorption energy.", "eV": {"r²SCAN": 4.99, "r²SCAN+rVV10": 5.01, "PBEsol": 5.29, "RPBE": 4.88, "HSE06": 5.03}, "the_methods": "agree that it costs energy", "spread_eV": 0.41, "spread_%_of_r²SCAN's": 8.2, "moments_in_r²SCAN_μB": {"free H": 1, "the slab that is left": 1.0}}, "trials_in_r²SCAN": [{"kick_eV": 5.23, "outcome": "the H turned back", "after_fs": 157, "steps_calculated": 121, "highest_rise_Å": 2.36, "gained_by_changes_of_spin_state_eV": 0.04, "drift_of_the_total_energy_%_of_the_kick": 0.5}, {"kick_eV": 5.518, "outcome": "H leaves", "after_fs": 30, "steps_calculated": 44, "highest_rise_Å": 3.0, "kinetic_energy_along_the_normal_eV": 0.22, "binding_that_remains_eV": 0.01, "spare_eV": 0.18, "gained_by_changes_of_spin_state_eV": 0.01, "drift_of_the_total_energy_%_of_the_kick": 0.4}, {"kick_eV": 7.279, "outcome": "H leaves", "after_fs": 11, "steps_calculated": 33, "highest_rise_Å": 2.62, "kinetic_energy_along_the_normal_eV": 2.1, "binding_that_remains_eV": 0.02, "spare_eV": 2.06, "gained_by_changes_of_spin_state_eV": 0.03, "drift_of_the_total_energy_%_of_the_kick": 0.3}], "the_slowest_flight_that_left": {"about": "In r²SCAN, after the kick of 5.518 eV. The rise, the kinetic energy and the pull are along the normal, for the centre of mass of the kicked atoms with any ligands that hung on them, less any that have broken away. Their moment is that within the PAW spheres, which hold only part of it.", "columns": ["fs", "rise_Å", "kinetic_energy_eV", "the_cell's_potential_energy_eV", "pull_back_eV_per_Å", "moment_μB"], "rows": [[1.77, 0.53, 3.54, 1.93, 5.17, 0.0], [4.25, 1.03, 1.24, 4.0, 3.06, 0.21], [9.01, 1.56, 0.38, 4.79, 0.6, 0.34], [15.47, 2.05, 0.25, 4.98, 0.1, 0.37], [22.55, 2.52, 0.23, 5.05, 0.03, 0.38]], "hardest_pull_eV_per_Å": 5.17, "at_a_rise_of_Å": 0.53, "as_H_comes_clear": {"angle_from_the_normal_deg": 41, "kinetic_energy_of_its_sideways_motion_eV": 0.17, "kinetic_energy_of_the_slab_eV": 0.15, "largest_move_of_an_atom_of_the_slab_Å": 0.35}}, "least_energy_of_a_particle_that_could_give_the_kick": {"about": "By the kinematics of one elastic head-on collision, from the r²SCAN threshold. They hold only for one direct hit from behind the atom, as by an electron that has crossed a thin foil, and aren't thresholds for a plasma's ions.", "an_ion_eV": {"He": 8.36, "Ne": 29.7, "Ar": 56.0, "Kr": 114.0, "Xe": 178.0}, "an_electron_keV": 2.47}, "tests_of_the_method": {"The frozen removal energy in r²SCAN on a shifted 2×2 mesh": {"eV": 4.99, "difference_eV": 0.0, "difference_%": 0.0}, "The frozen removal energy in r²SCAN with harder or semicore PAW files at 600 eV": {"eV": 5.01, "difference_eV": 0.02, "difference_%": 0.4}}, "structure": {"about": "In Å, with atoms counted from 0.", "cell": [[10.556, 0.0, 0.0], [-4.685, 8.773, 0.0], [0.0, 0.0, 28.0]], "symbols": ["Al", "Al", "Al", "Al", "Al", "Al", "N", "N", "N", "N", "N", "N", "Al", "Al", "Al", "Al", "Al", "Al", "N", "N", "N", "N", "N", "N", "Al", "Al", "Al", "Al", "Al", "Al", "N", "N", "N", "N", "N", "N", "Al", "Al", "Al", "Al", "Al", "Al", "N", "N", "N", "N", "N", "N", "Al", "Al", "Al", "Al", "Al", "Al", "N", "N", "N", "N", "N", "N", "Al", "Al", "Al", "Al", "Al", "Al", "N", "N", "N", "N", "N", "N", "Al", "Al", "Al", "Al", "Al", "Al", "N", "N", "N", "N", "N", "N", "Al", "Al", "Al", "Al", "Al", "Al", "N", "N", "N", "N", "N", "N", "N", "H", "H", "N", "H", "H", "N", "H", "H", "N", "H", "H", "N", "H", "H", "N", "H", "H", "H", "H", "H", "H", "H", "H", "N", "H", "H", "N", "H", "H", "N", "H", "H", "N", "H", "H", "N", "H", "H", "N", "H", "H", "H", "H", "H", "H", "H", "H"], "positions": [[4.128, 2.183, 4.49], [1.786, 6.569, 4.49], [6.866, 3.645, 4.49], [4.524, 8.031, 4.49], [-0.952, 5.107, 4.49], [1.391, 0.721, 4.49], [3.218, 3.846, 4.607], [0.875, 8.232, 4.607], [5.956, 5.308, 4.607], [8.298, 0.921, 4.608], [-1.863, 6.77, 4.607], [0.48, 2.384, 4.607], [4.29, 5.138, 5.457], [6.633, 0.752, 5.457], [7.028, 6.6, 5.457], [9.371, 2.214, 5.457], [-0.79, 8.062, 5.457], [1.553, 3.676, 5.457], [3.418, 6.799, 5.423], [5.761, 2.412, 5.423], [-4.4, 8.261, 5.423], [-2.057, 3.875, 5.423], [3.023, 0.95, 5.423], [0.681, 5.337, 5.423], [5.479, 2.925, 7.213], [3.136, 7.311, 7.213], [-2.339, 4.387, 7.213], [0.003, 0.001, 7.213], [0.398, 5.849, 7.213], [2.741, 1.463, 7.213], [4.581, 4.598, 7.232], [6.924, 0.212, 7.232], [-3.237, 6.06, 7.232], [-0.894, 1.674, 7.232], [-0.499, 7.522, 7.232], [1.844, 3.136, 7.232], [5.673, 5.849, 8.131], [8.016, 1.463, 8.131], [-2.145, 7.311, 8.131], [0.198, 2.925, 8.131], [5.278, 0.001, 8.131], [2.936, 4.387, 8.131], [4.781, 7.524, 8.116], [7.124, 3.138, 8.116], [1.648, 0.214, 8.116], [-0.694, 4.6, 8.116], [4.386, 1.676, 8.116], [2.043, 6.062, 8.116], [6.845, 3.656, 9.906], [4.502, 8.042, 9.906], [-0.974, 5.118, 9.906], [1.369, 0.731, 9.906], [1.764, 6.58, 9.906], [4.107, 2.193, 9.906], [5.952, 5.331, 9.92], [8.295, 0.944, 9.92], [-1.866, 6.793, 9.92], [0.477, 2.406, 9.92], [0.872, 8.255, 9.92], [3.215, 3.868, 9.92], [-3.511, 6.58, 10.823], [-1.168, 2.194, 10.822], [-0.773, 8.042, 10.823], [1.569, 3.656, 10.823], [6.65, 0.732, 10.823], [4.307, 5.118, 10.823], [-4.408, 8.253, 10.805], [-2.066, 3.867, 10.805], [3.015, 0.942, 10.805], [0.672, 5.329, 10.805], [5.753, 2.405, 10.805], [3.41, 6.791, 10.805], [8.199, 4.407, 12.579], [10.542, 0.021, 12.579], [0.381, 5.869, 12.58], [2.723, 1.482, 12.579], [3.119, 7.331, 12.58], [5.461, 2.944, 12.579], [-3.229, 6.067, 12.613], [-0.887, 1.681, 12.613], [-0.492, 7.529, 12.613], [1.851, 3.143, 12.613], [6.931, 0.219, 12.612], [4.589, 4.605, 12.613], [-2.125, 7.301, 13.544], [0.217, 2.914, 13.544], [0.613, 8.763, 13.544], [2.956, 4.375, 13.544], [8.036, 1.452, 13.543], [5.693, 5.839, 13.543], [1.652, 0.189, 13.427], [-0.691, 4.576, 13.427], [4.389, 1.651, 13.427], [2.047, 6.038, 13.428], [7.127, 3.114, 13.428], [4.784, 7.501, 13.428], [-1.74, 6.811, 15.264], [-0.776, 6.956, 15.562], [-2.341, 7.077, 16.038], [0.601, 2.422, 15.264], [0.001, 2.696, 16.036], [1.565, 2.56, 15.563], [0.998, 8.274, 15.265], [1.962, 8.412, 15.564], [0.398, 8.549, 16.036], [3.341, 3.881, 15.264], [2.743, 4.157, 16.037], [4.306, 4.025, 15.56], [8.419, 0.963, 15.264], [9.385, 1.101, 15.559], [7.824, 1.242, 16.037], [6.076, 5.351, 15.265], [7.042, 5.485, 15.559], [5.482, 5.633, 16.038], [1.444, 0.546, 14.373], [-0.899, 4.937, 14.372], [4.181, 2.009, 14.373], [1.839, 6.394, 14.374], [6.92, 3.47, 14.374], [4.576, 7.859, 14.373], [4.515, 1.695, 2.77], [5.476, 1.83, 2.475], [3.92, 1.971, 2.0], [2.173, 6.081, 2.771], [3.135, 6.218, 2.476], [1.577, 6.352, 2.0], [7.253, 3.156, 2.77], [8.215, 3.294, 2.476], [6.657, 3.428, 2.0], [4.91, 7.544, 2.77], [5.872, 7.679, 2.476], [4.315, 7.818, 2.0], [-0.566, 4.62, 2.77], [0.396, 4.754, 2.476], [-1.161, 4.895, 2.0], [1.778, 0.233, 2.77], [2.739, 0.37, 2.476], [1.182, 0.505, 2.0], [3.012, 4.201, 3.665], [0.67, 8.586, 3.665], [5.75, 5.662, 3.665], [8.093, 1.277, 3.665], [-2.068, 7.125, 3.665], [0.274, 2.738, 3.665]], "held_atoms": [0, 1, 2, 3, 4, 5, 6, 7, 8, 9, 10, 11, 12, 13, 14, 15, 16, 17, 18, 19, 20, 21, 22, 23, 24, 25, 26, 27, 28, 29, 30, 31, 32, 33, 34, 35, 36, 37, 38, 39, 40, 41, 42, 43, 44, 45, 46, 47, 120, 121, 122, 123, 124, 125, 126, 127, 128, 129, 130, 131, 132, 133, 134, 135, 136, 137, 138, 139, 140, 141, 142, 143], "kicked_atoms": [98], "direction_of_the_kick": [0, 0, 1], "moves_of_over_0.2_Å_by_the_end_of_the_trial_at_5.518_eV": {"N 96": [-0.09, -0.03, 0.2], "H 97": [-0.16, 0.16, 0.27], "H 98": [1.59, -0.45, 3.0], "H 112": [-0.09, 0.29, 0.07]}}, "run_times": ["r²SCAN relaxation in VASP (144 atoms): 232 s on 32 vCPUs (AMD EPYC).", "single point in VASP (r²SCAN), 8 runs (143 to 144 atoms): 65 to 339 s each on 32 vCPUs (AMD EPYC, Intel Xeon).", "single points of a free atom or molecule in VASP, in several spin states (r²SCAN), 2 runs (1 atoms): 19 to 30 s each on 16 vCPUs (AMD EPYC, Intel Xeon).", "a leg of a r²SCAN trajectory in VASP, 4 runs (144 atoms): 1,691 to 4,540 s each on 32 vCPUs (AMD EPYC, Intel Xeon).", "single points in VASP (r²SCAN, r²SCAN+rVV10, PBEsol, RPBE), 2 runs (143 to 144 atoms): 131 to 284 s each on 32 vCPUs (AMD EPYC).", "single points of a free atom or molecule in VASP, in several spin states (r²SCAN, r²SCAN+rVV10, PBEsol, RPBE) (1 atoms): 44 s on 16 vCPUs (Intel Xeon).", "r²SCAN single point in VASP, with Bader's charges by critic2 (144 atoms): 99 s on 32 vCPUs (Intel Xeon).", "single points in VASP (r²SCAN, HSE06), 2 runs (143 to 144 atoms): 359 to 783 s each on 32 vCPUs (AMD EPYC, Intel Xeon).", "single points of a free atom or molecule in VASP, in several spin states (r²SCAN, HSE06) (1 atoms): 64 s on 16 vCPUs (AMD EPYC)."]}